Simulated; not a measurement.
{"property": "capture of carriers at a defect's level", "host": "germanium", "formula": "Ge", "space_group": "Fd-3m", "defect": "a vacancy of Ge next to a vacancy of Ge", "symbol": "v_Ge–v_Ge", "level": "(-1/-2)", "series": ["Capture at the levels of v_Ge–v_Ge in germanium", "Capture at the (-1/-2) level of v_Ge in germanium, alone and with a neighbouring defect"], "method": "Every value is calculated by DFT, and not measured, in our plane-wave PAW DFT code. Each is under its method's name: the screened hybrid HSE06; DD-r²SCAN, which is r²SCAN with a share of 1/ε∞ = 0.065 of unscreened exact exchange; the middle-range hybrid HISS; or plain r²SCAN, whose gap is too narrow. The cell has 216 sites, on the measured lattice (at 298 K, doi:10.1107/S0021889875010965), with a shifted 2×2×2 k-mesh and smooth cutoffs centred on 360 eV (HSE06 and HISS) and 390 eV (DD-r²SCAN and r²SCAN). The defect's runs and the band edges take large frozen cores for Ge. Each charge's start came from a search of many sites, shapes and spins in r²SCAN and HSE06, on an earlier build. HSE06 relaxed those starts. To find two states that a downhill path joins, one charge's structure is then given the other charge and relaxed. Each method relaxed both states at those spins, and followed each along the line through the minima, with closed shells kept unpolarised. Lower electronic states were searched for at both minima's structures, and not at the other points. The points take a looser SCF tolerance than the default, which moved a test's energy by under 0.2 meV. Where the carrier leaves its orbital on the defect, the difference of the two curves is extended as a straight line. Levels have Kumagai and Oba's correction (Phys. Rev. B 89, 195205), and count from that method's own band edges. Cross-sections follow Alkauskas, Yan and Van de Walle (Phys. Rev. B 90, 075202), on each method's anharmonic curves. All take HSE06's electron–phonon coupling with the bands within 26 meV of the edge, uncorrected for the cell's charge, and a point charge's Sommerfeld factor at HSE06's harmonic mean mass. That analysis is by our own code. There is no spin–orbit coupling, dispersion term, vibrational entropy or narrowing of the gap by vibrations.", "lab_check": {"result": "This kind missed most of the marks that were set before it was compared with measurements. Only its levels passed. The figures are HSE06's, mostly for Si, Ge and GaN, and no gate oxide or silicon nitride was checked.", "levels": "Passed in HSE06 and DD-r²SCAN, and missed in the other two. 55 of 57 were found, and missed by 0.13 eV on average (10% of the gap), and by up to 0.67. DD-r²SCAN's missed by 0.13, HISS's by 0.18 and r²SCAN's by 0.28. Differences within a host missed by 0.14 eV, which is 90% of their mean size, though those over 0.2 eV had the right sign in 93% of pairs. The only three in oxides (Ga₂O₃ and ZnO) were all about 0.4 eV too shallow (34 to 71% of their depth). HSE06's gaps of GaN and AlN are 8% too narrow, and the other hybrids' 5 to 16% too wide. Oxides' gaps may be further off.", "relaxation_energies": "Missed. 20 were too large by 0.17 eV on average (53% of the measured mean), as an offset and not a factor, and the other hybrids' were larger still. In GaN about 0.07 eV of that comes from how the measured ones are defined. Changes within a host were good to 28%, and those over 0.1 eV had the right sign in 96% of pairs. Ten phonon energies were 37% too low, largely as they leave out the ions beyond the cell.", "light": "Missed. All 16 energies were too low, by 0.45 eV on average (17%; DD-r²SCAN's missed by 12% and HISS's by 11%) and by up to 1.3 in ZnO, though changes over 0.2 eV within a host all had the right sign. Ten widths in GaN were within 11% on average, but their order was unreliable.", "cross_sections": "Missed badly. 30 of 44 got a value. The 16 that release under three times their relaxation energy were off by a median factor of 10, and by up to 10⁵. The other 14 were off by a median factor of about 6,000, and by up to 10¹⁰ or more, nearly all too low, as were all 7 at attractive centres.", "barriers": "Missed. The cross-sections' own had a value for only 11, which missed by 0.02 eV on average, or as much as their size. Of the 16 classical barriers on the curves, 8 were under 0.1 eV, and the rest were 0.12 to 2.3 eV. So a high barrier or a small cross-section here doesn't show that the real capture is slow."}, "known_error": "A random sample, of 69 levels of 25 defects, was repeated in HSE06 in a cell about twice as large, at one k-point. In gaps over 2 eV the levels moved by 0.3% of the gap on average, the relaxation energies by 1.5% of their mean and the barriers by 5% of theirs. In narrower gaps those were 1.3%, 7% and 27%, the last mostly in a few cases. Cross-sections typically moved under twofold, but at worst by over 10⁵ (in Ge). By the later, fuller set of those repeats, about one in nine distances between the minima, and one in seven Huang–Rhys factors, moved by 10% or more. Searching 26 crossings in all coordinates changed their barriers by about 20% of their mean, and lowered 5 by over 0.1 eV. In a small cell, VASP's HSE06 repeated 172 sums of the two relaxation energies to 0.3% of their mean in the wider gaps, and to 0.5% in the narrower. In one more it ended in another electronic state, and was 55% higher. A barrier that rests on an extended curve is rough. Searching 61 defects again, with three times the random moves, found a lower state at 7 of their 183 stable charges (4%).", "definitions": "Q is the mass-weighted distance along the straight line from the higher charge's minimum (x = 0) to the lower's (x = 1). A charge's relaxation energy is its energy at the other's structure above its own minimum. Its phonon energy is from the cell's curvature along Q about that minimum, and its Huang–Rhys factor counts the phonons in its relaxation. A barrier on the curves is the least classical energy at which the two states meet, with the carrier at its band's edge. Tunnelling or a crossing off the line can make a real activation energy far lower, and a repulsive centre's field adds to it. Marcus's is (released − λ)²/4λ, for the mean relaxation energy λ, where the two are within twofold. A capture is inverted if it releases more than the final charge's relaxation energy. Light's energies are vertical ones, between the level and that band's edge. They're given where they lie in the gap and both charges keep the carrier on the defect, and don't show that it glows. A width is at half height, for a Gaussian. It takes one vibration along the line for all those in the cell, and so is narrower than they would give wherever soft and stiff ones both take part. A cross-section is for direct capture by many phonons alone, into one final structure, and is the coefficient over √(3kT/m), with the density-of-states mass. It leaves out capture through excited or hydrogen-like states, other vibrations, Auger capture and light, so a real one can be far larger. The carrier is taken to be in its band, though many oxides trap holes by themselves. A host's atom between the sites, with an empty site beside it, has sometimes just swung aside by about 1 Å, with its bonds whole. A small v is a vacancy.", "notes_with_values_in_HSE06_unless_they_name_another_method": ["Some of these results are doubtful; see the notes after them."], "band_gap_eV": {"HSE06": 0.79, "DD-r²SCAN": 0.7, "HISS": 1.06, "r²SCAN": 0.45}, "level_above_valence_band_eV": {"HSE06": 0.32, "DD-r²SCAN": 0.27, "HISS": 0.56}, "distance_between_the_minima_u½Å": {"HSE06": 1.26, "DD-r²SCAN": 1.15, "HISS": 3.29}, "longest_move_of_an_atom_Å": {"HSE06": 0.05, "DD-r²SCAN": 0.04, "HISS": 0.3}, "states": [{"charge": -1, "net_spin_μB": 1, "structure_in_HSE06": "A 4-fold site of Ge is empty. A 4-fold site of Ge is empty. The two empty sites are 2.45 Å apart.", "relaxation_energy_eV": {"HSE06": 0.02, "DD-r²SCAN": 0.02, "HISS": 0.13}, "phonon_energy_meV": {"HSE06": 11, "DD-r²SCAN": 10, "HISS": 11}, "Huang_Rhys_factor": {"HSE06": 2.0, "DD-r²SCAN": 1.5, "HISS": 12.0}}, {"charge": -2, "net_spin_μB": 2, "structure_in_HSE06": "A 4-fold site of Ge is empty. A 4-fold site of Ge is empty. The two empty sites are 2.45 Å apart.", "relaxation_energy_eV": {"HSE06": 0.02, "DD-r²SCAN": 0.02, "HISS": 0.07}, "phonon_energy_meV": {"HSE06": 11, "DD-r²SCAN": 11, "HISS": 13}, "Huang_Rhys_factor": {"HSE06": 2.0, "DD-r²SCAN": 1.7, "HISS": 5.5}}], "electron_capture": {"reaction": "v_Ge–v_Ge(-1) + e⁻ → v_Ge–v_Ge(-2)", "centre": "repulsive", "energy_released_eV": {"HSE06": 0.48, "DD-r²SCAN": 0.43, "HISS": 0.51}, "barrier_rests_on_an_extended_curve_in": "HSE06, DD-r²SCAN and HISS", "barrier_on_the_curves_eV": {"HSE06": "over 2.5", "DD-r²SCAN": 2.11, "HISS": 0.16}, "Marcus's_barrier_eV": {"HSE06": 2.46, "DD-r²SCAN": "over 2.5", "HISS": 0.39}, "emitted_light_eV": {"HSE06": 0.45, "DD-r²SCAN": 0.42, "HISS": 0.43}, "its_width_at_0_K_eV": {"HSE06": 0.04, "DD-r²SCAN": 0.03}, "absorbed_light_that_frees_the_carrier_eV": {"HSE06": 0.5, "DD-r²SCAN": 0.45, "HISS": 0.64}, "doubts_on_the_cross_section": "In HSE06 the capture releases over three times its relaxation energy, where one vibration gives far too little, and other routes usually take over.", "direct_multiphonon_cross_section_at_300_K_cm²": {"HSE06": "under 1e-24", "DD-r²SCAN": "under 1e-24"}, "in_HSE06": {"coupling_eV_per_u½Å": 0.0051, "coupling_taken_at": "v_Ge–v_Ge(-2)", "Sommerfeld_factor_at_300_K": 0.17}}, "hole_capture": {"reaction": "v_Ge–v_Ge(-2) + h⁺ → v_Ge–v_Ge(-1)", "centre": "attractive", "energy_released_eV": {"HSE06": 0.32, "DD-r²SCAN": 0.27, "HISS": 0.56}, "barrier_rests_on_an_extended_curve_in": "HSE06", "barrier_on_the_curves_eV": {"HSE06": "1.0 to over 2.5, by where the extension begins", "DD-r²SCAN": "not found, as the level stops moving", "HISS": "not found, as the level stops moving"}, "Marcus's_barrier_eV": {"HSE06": 1.03, "DD-r²SCAN": 0.94, "HISS": 0.5}, "emitted_light_eV": {"HSE06": 0.29, "DD-r²SCAN": 0.25, "HISS": 0.42}, "its_width_at_0_K_eV": {"HSE06": 0.03, "DD-r²SCAN": 0.03, "HISS": 0.06}, "absorbed_light_that_frees_the_carrier_eV": {"HSE06": 0.34, "DD-r²SCAN": 0.29, "HISS": 0.63}, "no_cross_section": "No usable electron–phonon coupling was obtained."}, "agreement_between_methods": {"the_level_lies": {"in the gap's lower half": "HSE06 and DD-r²SCAN", "in the gap's upper half": "HISS"}, "the_electron's_capture_is": {"inverted": "HSE06, DD-r²SCAN and HISS"}, "the_hole's_capture_is": {"inverted": "HSE06, DD-r²SCAN and HISS"}, "range_of_λ_among_the_hybrids_as_percent_of_its_mean": 184}, "atoms_in_HSE06": {"orbital_that_takes_the_carrier": "By Löwdin's projections at x = 0.5 and one k-point, which can make like atoms differ, it has 14% on Ge1 (mostly p), 6% on Ge6 (mostly p) and 6% on Ge5 (mostly p), and 26% on the half of the atoms that is furthest from the defect.", "bonds_and_near_distances_that_change_most_Å_from_-1_to_-2": ["Ge2–Ge5 3.411 → 3.356", "Ge1–Ge5 3.411 → 3.360", "Ge2–Ge1 3.066 → 3.094", "Ge1–Ge7 2.574 → 2.558", "Ge2–Ge8 2.574 → 2.559", "Ge11–Ge8 2.524 → 2.511", "Ge12–Ge7 2.524 → 2.511", "Ge5–Ge10 2.483 → 2.492", "Ge9–Ge5 2.491 → 2.499"], "shortest_distances_between_a_vacancy's_neighbours_Å": ["Ge–Ge 3.07 → 3.09 (4.00 in the perfect crystal)", "Ge–Ge 3.26 → 3.25 (4.00 in the perfect crystal)", "Ge–Ge 3.41 → 3.36 (4.00 in the perfect crystal)", "Ge–Ge 3.41 → 3.36 (4.00 in the perfect crystal)", "Ge–Ge 3.41 → 3.40 (4.00 in the perfect crystal)", "Ge–Ge 3.41 → 3.40 (4.00 in the perfect crystal)"], "columns": "atom | place at x = 0, in Å from the defect's middle | move to x = 1, in Å | moments at x = 0 and 1, in μB", "nearest_atoms": ["Ge1 | -1.80 2.06 -0.37 | 0.00 -0.04 -0.02 | 0.01 0.10", "Ge2 | 0.37 2.06 1.80 | 0.01 -0.04 0.00 | 0.01 0.10", "Ge3 | 1.89 -2.00 0.42 | -0.01 0.01 0.01 | 0.16 0.20", "Ge4 | -0.42 -2.00 -1.89 | -0.01 0.01 0.01 | 0.16 0.20", "Ge5 | -1.92 -0.47 1.92 | 0.03 0.01 -0.03 | -0.04 0.03", "Ge6 | 1.95 0.46 -1.95 | -0.02 0.01 0.02 | 0.13 0.18", "Ge7 | -3.34 0.71 -1.93 | -0.02 0.01 -0.02 | 0.01 0.04", "Ge8 | 1.93 0.71 3.34 | 0.02 0.01 0.02 | 0.01 0.04", "Ge9 | -3.45 -2.07 0.77 | 0.00 0.00 0.01 | -0.01 0.01", "Ge10 | -3.48 0.65 3.48 | 0.02 -0.01 -0.02 | 0.00 0.00", "Ge11 | 3.43 2.09 4.84 | 0.01 0.00 0.01 | 0.00 0.01", "Ge12 | -4.83 2.09 -3.43 | -0.01 0.00 -0.01 | 0.00 0.01"]}, "curves_in_HSE06": {"columns": "x | Q in u½Å | the cell's energy in eV above its own minimum, of v_Ge–v_Ge(-1) | of v_Ge–v_Ge(-2). Brackets mark a point that the curve leaves out, as one charge's electrons are changing their state there or before it, and a dash one that wasn't obtained.", "points": ["-10.62 | -13.34 | 2.603 | –", "-7.86 | -9.87 | 1.413 | (1.824)", "-5.11 | -6.42 | 0.596 | (0.846)", "-2.55 | -3.21 | 0.148 | 0.277", "0.00 | 0.00 | 0.000 | 0.021", "0.25 | 0.31 | 0.001 | 0.012", "0.50 | 0.63 | 0.005 | 0.005", "0.75 | 0.94 | 0.012 | 0.001", "1.00 | 1.26 | 0.021 | 0.000", "3.54 | 4.44 | (0.240) | 0.139", "6.30 | 7.91 | (0.697) | 0.562", "9.64 | 12.11 | – | 1.438", "12.61 | 15.83 | – | 2.621"]}, "host_crystal": {"primitive_cell_Å": ["0.0000 2.8289 -2.8289", "-2.8285 -2.8288 0.0000", "0.0000 2.8289 2.8289"], "supercell_matrix": [[3, 6, 3], [3, 0, 3], [3, 0, -3]], "nearest_image_Å": 17, "means_over_directions_in_HSE06": {"optical_permittivity": 15.36, "static_permittivity": 15.4}, "masses_of_one_band_and_valley_in_HSE06": {"electron": {"density_of_states": 0.21, "harmonic_mean": 0.12}, "hole": {"density_of_states": 0.39, "harmonic_mean": 0.077}}}, "notes_on_the_results": {"notes_with_values_in_HSE06_unless_they_name_another_method": ["In the search for starts v_Ge–v_Ge(-1) had another spin within 0.1 eV, so its spin is undecided.", "v_Ge–v_Ge(-2) has parallel spins that are shared among several atoms, which a hybrid's single determinant may favour too much.", "In the search for starts v_Ge–v_Ge(-2) had another spin within 0.1 eV, so its spin is undecided.", "At its own structure v_Ge–v_Ge(-2) has a lower electronic state than the one whose values are given: by 0.02 eV in HSE06 (net spin 1.5 μB) and 0.04 eV in DD-r²SCAN (net spin 1.5 μB).", "In HSE06 and DD-r²SCAN v_Ge–v_Ge(-1) has a partly filled level, so its values are less sure.", "In HSE06 the range of the hole's barrier includes an extension from a point at which two orbitals seem to mix, which tends to be too high.", "In HSE06 and DD-r²SCAN the carrier's orbital reaches across much of the cell, so its values may depend on the cell's size.", "In DD-r²SCAN and HISS the level stops moving along the line before it reaches the valence band. An excited state, which an extended curve may follow, or other motions could still take it there, so this doesn't show that holes are captured slowly.", "In HISS an atom ended over 0.25 Å from its start, so the values are for another structure than HSE06's.", "In HISS the carrier moves to other atoms on the way to the valence band, and the curves follow it. Its first orbital might still reach the band.", "In HISS the carrier changes its orbital on the defect between the minima. The curves keep to one orbital, so barriers beyond that change are less sure.", "In r²SCAN a carrier spread over the cell on relaxing, so there are no values."]}, "run_times": ["HSE06 relaxation and search for lower electronic states in our DFT code, 3 runs (214 atoms): 56 to 97 s each on one H100.", "HSE06 in our DFT code: both charges' relaxations, the points of both curves, and the searches for lower electronic states (214 atoms): 568 s on one H100.", "HSE06 relaxation of the perfect supercell, and band edges in the primitive cell, in our DFT code (216 atoms): 15 s on one H100.", "HSE06 electron–phonon couplings with the band edges in our DFT code (214 atoms): 400 s on one H100.", "DD-r²SCAN in our DFT code: both charges' relaxations, the points of both curves, and the searches for lower electronic states (214 atoms): 854 s on one H100.", "DD-r²SCAN relaxation of the perfect supercell, and band edges in the primitive cell, in our DFT code (216 atoms): 21 s on one H200.", "HISS in our DFT code: both charges' relaxations, the points of both curves, and the searches for lower electronic states (214 atoms): 803 s on one H100.", "HISS relaxation of the perfect supercell, and band edges in the primitive cell, in our DFT code (216 atoms): 36 s on one H200.", "r²SCAN in our DFT code: both charges' relaxations, the points of both curves, and the searches for lower electronic states (214 atoms): 4,092 s on 32 vCPUs (AMD EPYC 9755).", "r²SCAN relaxation of the perfect supercell, and band edges in the primitive cell, in our DFT code (216 atoms): 46 s on 32 vCPUs (AMD EPYC)."]}